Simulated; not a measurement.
{"formula": "B4C", "space_group": "Cm", "property": "a dopant's or impurity's charge states, levels and formation energy", "of": {"defect": "Se on C's site", "site": ["C", "2a", 0.1965, 0, 0.9944]}, "series": ["Guests on C's site in B4C (Cm)", "Se on C's site in different crystals"], "results": {"r²SCAN": {"method": {"name": "r²SCAN supercell at one k-point, searched from several starting structures in PBEsol, corrected for its size, and set against HSE06's band edges, with the energies of the states that are stable or nearly so from a larger supercell of 315 atoms", "program": "VASP 6.6.1 for the supercells and the alignment of the band edges, and our DFT code for the host's permittivities, gap in HSE06 and competing phases, with our own scripts for the search, the relaxations and the size correction", "known_error": "As it's run here, against 16 measured levels of s and p elements on a site (12 in Si or Ge), this method was 0.09 eV off on average, or 7% of the gap (34% at worst), where guessing mid-gap is 31% off. That passed our mark. It gave no value for 2 more. The tests of the method as it's run here weren't blind: the calculation, and our rules for which values count, were refined after results on those cases had been seen, though nothing was fitted to them. Formation energies were checked only for 8 interstitial 3d metals in Si, and were 0.43 eV (16%) from measured ones on average, and mostly too low.", "formation_energies": "They are VASP's, all lowered by 0.04 eV, which is our DFT code's difference from it on single points at a charge of +2, each with its own elements. That is because VASP's PAW files here are lighter. At a charge of −2 the shifted energy still lies about 0.10 eV above our DFT code's."}, "values": {"host_band_gap_in_HSE06_eV": 3.8, "stable_charges": [2, 0, -2], "further_charges_may_be_stable": true, "transition_levels": [{"charges": "+2/0", "above_valence_band_eV": 2.06, "below_conduction_band_eV": 1.74}, {"charges": "0/-2", "above_valence_band_eV": 3.27, "below_conduction_band_eV": 0.53}], "formation_energy_with_fermi_level_at_valence_band_top_eV": {"+2": 2.24, "+1": 4.52, "0": 6.36, "-1": 9.63, "-2": 12.9, "-3": 17.5}, "formation_energy_with_fermi_level_in_mid_gap_eV": 6.04, "growth_for_these_energies": {"favours_the_defect": "most", "chemical_potentials_from_elements_at_0_K_eV": {"Se": -0.38, "C": 0.0}, "in_equilibrium_with": ["elemental C", "solid B₆Se (structure from our own calculations)"]}}, "bader_charges": {"method": "Bader's partition of r²SCAN's density in our DFT code, on VASP's structures and spins, in units of e. They are usually much smaller than formal charges.", "by_the_cell's_charge": {"+2": {"guest": -0.94, "atom_that_it_replaces": -2.07, "nearest_neighbours": [{"element": "B", "count": 6, "mean_charge": 0.24, "in_the_perfect_crystal": 0.59}]}, "0": {"guest": -0.9, "atom_that_it_replaces": -2.07, "nearest_neighbours": [{"element": "B", "count": 5, "mean_charge": 0.48, "in_the_perfect_crystal": 0.91}]}, "−2": {"guest": -0.82, "atom_that_it_replaces": -2.07, "nearest_neighbours": [{"element": "B", "count": 5, "mean_charge": 0.35, "in_the_perfect_crystal": 0.8}]}}}, "second_code": {"method": "Our DFT code repeated the stable states in r²SCAN as single points on VASP's structures and spins, with its own PAW files and its own energies of the elements. It then searched each for a lower electronic state, with the spin free and the atoms held. The structures, the band edges, any change in a larger supercell and any hydrogen-like estimate are taken from the first calculation, so those aren't checked.", "levels_above_valence_band": {"(+2/0)": {"VASP_eV": 2.06, "dft_eV": 2.05, "difference_as_percent_of_the_gap": -0.2}, "(0/−2)": {"VASP_eV": 3.27, "dft_eV": 3.23, "difference_as_percent_of_the_gap": -1.1}}, "formation_energy_from_the_elements_in_mid_gap": {"VASP_eV": 5.71, "dft_eV": 5.67, "difference_as_percent": -0.8}, "search_by_charge": {"+2": "It found no state more than 0.05 eV lower.", "0": "It found no state more than 0.05 eV lower.", "−2": "It found no state more than 0.05 eV lower."}}, "g0w0": {"method": "Our DFT code ran G₀W₀ from r²SCAN, without spin–orbit coupling, on the host's own cell, with a k-mesh of 4×4×4, and on the defect's closed shells, with the supercell's 120 sites and one k-point. A closed shell's quasiparticle gives the level with the atoms held, and our own code corrects that for the cell's size, taking its charge as a point. VASP's energy of the relaxation that follows is added where an electron leaves, and subtracted where one arrives. A level that takes several electrons at once is the mean of its steps. These levels weren't converged in the cell's size or checked against measurements, and a d or f level can depend strongly on the functional from which G₀W₀ starts.", "host's_gap_eV": 4.06, "levels": {"(+2/0)": {"r²SCAN's_level_as_percent_of_HSE06's_gap": 54, "G₀W₀'s_level_above_its_valence_band_eV": 2.05, "as_percent_of_its_gap": 51, "steps": [{"from_charge": 2, "to_charge": 1, "G₀W₀'s_level_with_the_atoms_held_eV": 2.63, "r²SCAN's_relaxation_energy_eV": 0.35, "change_in_a_larger_supercell_eV": 0.02}, {"from_charge": 0, "to_charge": 1, "G₀W₀'s_level_with_the_atoms_held_eV": 1.16, "r²SCAN's_relaxation_energy_eV": 0.68, "change_in_a_larger_supercell_eV": -0.04}]}, "(0/−2)": {"r²SCAN's_level_as_percent_of_HSE06's_gap": 86, "G₀W₀'s_level_above_its_valence_band_eV": 3.32, "as_percent_of_its_gap": 82, "steps": [{"from_charge": 0, "to_charge": -1, "G₀W₀'s_level_with_the_atoms_held_eV": 3.59, "r²SCAN's_relaxation_energy_eV": 0.29, "change_in_a_larger_supercell_eV": 0.04}, {"from_charge": -2, "to_charge": -1, "G₀W₀'s_level_with_the_atoms_held_eV": 2.43, "r²SCAN's_relaxation_energy_eV": 0.79, "change_in_a_larger_supercell_eV": 0.09}]}}}}, "HSE06": {"method": {"name": "HSE06 supercell at one k-point, with the atoms relaxed from where r²SCAN left them after a search in PBEsol, and corrected for its size, with r²SCAN's changes of energy in a larger supercell of 315 atoms", "program": "Our DFT code, after the semilocal runs in VASP 6.6.1, with our own scripts for the search, the relaxations and the size correction", "known_error": "As it's run here, against 18 measured levels of s and p elements on a site (13 in Si or Ge), this method was 0.08 eV off on average, or 9% of the gap (36% at worst), and mostly too high, where guessing mid-gap is 32% off. That passed our mark. The tests of the method as it's run here weren't blind: the calculation, and our rules for which values count, were refined after results on those cases had been seen, though nothing was fitted to them."}, "values": {"host_band_gap_eV": 3.81, "stable_charges": [2, 0, -2], "further_charges_may_be_stable": true, "transition_levels": [{"charges": "+2/0", "above_valence_band_eV": 1.98, "below_conduction_band_eV": 1.82}, {"charges": "0/-2", "above_valence_band_eV": 3.19, "below_conduction_band_eV": 0.62}]}}, "DD-RSH-CAM": {"method": {"name": "DD-RSH-CAM supercell at one k-point, with the atoms relaxed from where r²SCAN left them after a search in PBEsol, and corrected for its size, with r²SCAN's changes of energy in a larger supercell of 315 atoms", "program": "Our DFT code, after the semilocal runs in VASP 6.6.1, with our own scripts for the search, the relaxations and the size correction", "known_error": "As it's run here, against 16 measured levels of s and p elements on a site (13 in Si or Ge), this method was 0.10 eV off on average, or 10% of the gap (42% at worst), and mostly too high, where guessing mid-gap is 31% off. That passed our mark. It gave no value for 2 more. The tests of the method as it's run here weren't blind: the calculation, and our rules for which values count, were refined after results on those cases had been seen, though nothing was fitted to them."}, "values": {"host_band_gap_eV": 4.02, "stable_charges": [2, 0, -2], "further_charges_may_be_stable": true, "transition_levels": [{"charges": "+2/0", "above_valence_band_eV": 2.08, "below_conduction_band_eV": 1.93}, {"charges": "0/-2", "above_valence_band_eV": 3.29, "below_conduction_band_eV": 0.72}]}}}, "agreement": "The functionals r²SCAN, HSE06 and DD-RSH-CAM agree that this defect can turn positive (a donor level) or negative (an acceptor level), and that it is stable at a charge of +2, 0 and −2. A level counts here however deep it is, and needn't dope the crystal. Further charges may be stable in each. Of the levels that can be compared, (0/−2) differs most: r²SCAN, HSE06 and DD-RSH-CAM put it 86%, 84% and 82% of the way up their gaps, and differ by 4% of the gap. These results aren't independent: the hybrids start from r²SCAN's structures and spins, or from each other's, and try no other charge, and r²SCAN takes HSE06's band edges.", "formation_energy_from_the_elements_in_mid_gap": {"about": "The guest comes from its element at 0 K, and any atom that it replaces returns to its own, so no compound limits their chemical potentials. The Fermi level is in the middle of HSE06's gap, and each method has its own lowest charge there. The elements have r²SCAN's structures and magnetic orders in each method, but for weak moments and moves worth under 0.05 eV, and any change that r²SCAN found in a larger supercell is added in each. Unless it's noted otherwise, the r²SCAN and rev-vdW-DF2 values are VASP's, shifted by our DFT code's difference from it on single points in r²SCAN. The HSE06 value comes from the same code and supercells as its levels, with no dispersion forces. The rev-vdW-DF2 value comes from single points in VASP on r²SCAN's structures and spins, at each charge within 0.5 eV of the lowest in r²SCAN. HSE06's and rev-vdW-DF2's formation energies haven't been checked against measurements. The charge in mid-gap is +2 in r²SCAN, +2 in HSE06, 0 in rev-vdW-DF2.", "r²SCAN": {"program": "VASP, shifted towards our DFT code", "charge": 2, "energy_eV": 5.67}, "HSE06": {"program": "our DFT code", "charge": 2, "energy_eV": 5.66, "by_charge_with_fermi_level_at_valence_band_top_eV": {"+2": 1.86, "0": 5.82, "−2": 12.21}}, "rev-vdW-DF2": {"program": "VASP, shifted towards our DFT code", "charge": 0, "energy_eV": 5.76}, "agreement": {"on_the_sign": "they agree", "spread_eV": 0.1, "spread_as_percent_of_the_mean_size": 2}}, "explaining_quantities": {"about": "These are for the first supercell, and the charges that came out stable, except those whose energy is only an estimate. Each functional relaxes from the last one's structure, and stops once it's predicted to gain under 8 meV more (16 in r²SCAN, after its first step), so distances may be a few hundredths of an Å off its own minimum, or still the last one's. One k-point can split bonds that should be equal, by as much as 6% for a soft centre in a narrow gap, and so a splitting of that size doesn't show a real distortion. A guest's move off its site may be false too. Orbitals are Kohn–Sham ones at the supercell's one k-point, which misses the band edges, and count from that functional's own valence-band top with no correction for the cell's charge, so they aren't transition levels. The nearest atoms needn't all be bonded.", "host_band_edges_on_r²SCAN's_structure_with_the_mean_potentials_aligned": {"r²SCAN": {"valence_band_top_eV": 0.0, "conduction_band_bottom_eV": 3.24}, "HSE06": {"valence_band_top_eV": -0.43, "conduction_band_bottom_eV": 3.37}}, "host_static_permittivity_in_r²SCAN_principal_values": [7.3, 8.0, 8.2], "r²SCAN": {"moments_and_shares": "within VASP's atomic spheres", "nearest_atoms_of_the_replaced_atom_Å": {"B": [1.66, 1.73, 1.76, 1.76, 1.76, 1.77]}, "by_charge": {"+2": {"nearest_atoms_Å": {"B": [1.89, 2.02, 2.02, 2.05, 2.07, 2.07]}, "guest_off_its_site_Å": 0.15, "largest_move_of_a_host_atom_Å": 0.37, "the_cell's_moment_μB": 0, "highest_filled_orbital": {"eV": -0.49, "percent_on_the_guest": 0}, "lowest_empty_orbital": {"eV": 2.73, "percent_on_the_guest": 18}}, "0": {"nearest_atoms_Å": {"B": [1.86, 1.96, 2.01, 2.03, 2.13, 2.34]}, "guest_off_its_site_Å": 0.56, "largest_move_of_a_host_atom_Å": 0.55, "the_cell's_moment_μB": 0, "highest_filled_orbital": {"eV": 1.12, "percent_on_the_guest": 14}, "lowest_empty_orbital": {"eV": 2.8, "percent_on_the_guest": 13}}, "-2": {"nearest_atoms_Å": {"B": [1.91, 1.97, 1.98, 1.98, 2.31, 2.41]}, "guest_off_its_site_Å": 0.76, "largest_move_of_a_host_atom_Å": 0.66, "the_cell's_moment_μB": 0, "highest_filled_orbital": {"eV": 1.41, "percent_on_the_guest": 8}, "lowest_empty_orbital": {"eV": 3.27, "percent_on_the_guest": 12}}}}, "HSE06": {"moments_and_shares": "Hirshfeld's and Voronoi's, in our DFT code", "nearest_atoms_of_the_replaced_atom_Å": {"B": [1.66, 1.73, 1.76, 1.76, 1.76, 1.76]}, "by_charge": {"+2": {"nearest_atoms_Å": {"B": [1.89, 2.02, 2.03, 2.05, 2.07, 2.08]}, "guest_off_its_site_Å": 0.16, "largest_move_of_a_host_atom_Å": 0.38, "the_cell's_moment_μB": 0, "highest_filled_orbital": {"eV": -0.54, "percent_on_the_guest": 0}, "lowest_empty_orbital": {"eV": 3.34, "percent_on_the_guest": 13}}, "0": {"nearest_atoms_Å": {"B": [1.87, 1.97, 2.0, 2.03, 2.14, 2.36]}, "guest_off_its_site_Å": 0.58, "largest_move_of_a_host_atom_Å": 0.55, "the_cell's_moment_μB": 0, "highest_filled_orbital": {"eV": 1.12, "percent_on_the_guest": 10}, "lowest_empty_orbital": {"eV": 3.4, "percent_on_the_guest": 9}}, "-2": {"nearest_atoms_Å": {"B": [1.91, 1.96, 1.97, 1.98, 2.32, 2.43]}, "guest_off_its_site_Å": 0.77, "largest_move_of_a_host_atom_Å": 0.65, "the_cell's_moment_μB": 0, "highest_filled_orbital": {"eV": 1.49, "percent_on_the_guest": 5}, "lowest_empty_orbital": {"eV": 3.88, "percent_on_the_guest": 8}}}}, "DD-RSH-CAM": {"moments_and_shares": "Hirshfeld's and Voronoi's, in our DFT code", "nearest_atoms_of_the_replaced_atom_Å": {"B": [1.66, 1.73, 1.76, 1.76, 1.76, 1.76]}, "by_charge": {"+2": {"nearest_atoms_Å": {"B": [1.89, 2.02, 2.03, 2.05, 2.07, 2.08]}, "guest_off_its_site_Å": 0.16, "largest_move_of_a_host_atom_Å": 0.38, "the_cell's_moment_μB": 0, "highest_filled_orbital": {"eV": -0.54, "percent_on_the_guest": 0}, "lowest_empty_orbital": {"eV": 3.56, "percent_on_the_guest": 13}}, "0": {"nearest_atoms_Å": {"B": [1.87, 1.97, 2.0, 2.03, 2.14, 2.35]}, "guest_off_its_site_Å": 0.57, "largest_move_of_a_host_atom_Å": 0.55, "the_cell's_moment_μB": 0, "highest_filled_orbital": {"eV": 1.11, "percent_on_the_guest": 10}, "lowest_empty_orbital": {"eV": 3.61, "percent_on_the_guest": 9}}, "-2": {"nearest_atoms_Å": {"B": [1.91, 1.96, 1.97, 1.97, 2.32, 2.41]}, "guest_off_its_site_Å": 0.77, "largest_move_of_a_host_atom_Å": 0.65, "the_cell's_moment_μB": 0, "highest_filled_orbital": {"eV": 1.47, "percent_on_the_guest": 5}, "lowest_empty_orbital": {"eV": 4.08, "percent_on_the_guest": 8}}}}}, "structure": {"host": {"relaxed_in": "r²SCAN", "relaxed_by": "our DFT code", "cell": {"a": 8.752, "b": 5.594, "c": 5.045, "beta": 118.81}, "sites": [["B", "2a", 0, 0, 0], ["B", "2a", 0.1853, 0, 0.6569], ["B", "2a", 0.3835, 0, 0.6313], ["B", "2a", 0.694, 0, 0.8085], ["B", "4b", 0.0249, 0.1624, 0.324], ["B", "4b", 0.1327, 0.2567, 0.1186], ["B", "4b", 0.251, 0.2543, 0.5142], ["B", "4b", 0.3567, 0.1609, 0.3041], ["C", "2a", 0.1965, 0, 0.9944], ["C", "2a", 0.5729, 0, 0.9234], ["C", "2a", 0.8176, 0, 0.701]], "starting_structure": "a calculated one from the Alexandria database"}, "defect_in_r²SCAN": {"supercell_vectors_Å": [[-4.862, 0.0, 8.841], [-8.752, -5.594, 0.0], [8.752, -5.594, 0.0]], "the_16_nearest_atoms_from_the_guest_by_charge_Å": {"+2": [["B", 0.76, 0.0, -1.73], ["B", 0.56, 1.01, 1.65], ["B", 0.56, -1.02, 1.65], ["B", -2.05, 0.0, 0.15], ["B", -1.11, -1.59, 0.71], ["B", -1.12, 1.59, 0.72], ["B", 2.48, 0.0, -1.6], ["B", -0.04, 0.0, 2.96], ["B", 0.3, 2.86, -0.75], ["B", 0.29, -2.86, -0.75], ["B", -0.94, -1.45, 2.43], ["B", -0.94, 1.44, 2.43], ["C", -2.76, 0.0, -1.22], ["B", 1.59, 1.45, -2.12], ["B", 1.59, -1.46, -2.12], ["C", -1.04, 2.84, -0.22]], "0": [["B", 0.78, -0.56, -1.59], ["B", 0.53, 0.48, 1.82], ["B", 0.18, 1.93, -0.53], ["B", -1.95, -0.44, 0.32], ["B", -1.42, 1.25, 0.99], ["B", 0.46, -1.52, 1.72], ["B", -1.02, -2.0, 0.9], ["C", -1.14, 2.41, 0.02], ["B", 1.61, 0.95, -2.0], ["B", 0.06, 0.42, -2.83], ["B", 2.48, -0.5, -1.47], ["B", -0.98, 0.96, 2.61], ["C", 1.54, 2.27, -1.08], ["B", 1.93, 1.44, 1.77], ["C", -2.78, -0.48, -1.03], ["B", -0.04, -0.52, 3.08]], "-2": [["B", 0.46, -0.64, -1.73], ["B", -1.64, 0.91, 0.61], ["B", 0.07, 1.87, -0.65], ["B", 0.63, 0.05, 1.87], ["B", 0.2, -1.75, 1.5], ["B", -2.3, -0.7, 0.07], ["B", -1.32, -2.13, 0.61], ["C", -1.37, 2.21, -0.28], ["B", -1.1, 0.75, 2.26], ["B", 1.78, 1.26, 1.59], ["B", 1.34, 0.83, -2.22], ["B", 2.2, -0.63, -1.68], ["C", 1.36, 2.18, -1.33], ["B", -0.23, 0.29, -3.03], ["B", -0.43, -0.73, 2.94], ["B", 2.23, 2.15, 0.02]]}}}, "notes": {"on all the methods": ["Charges from +2 to −4 were calculated, in a supercell of 120 atoms whose images lie 10.1 Å apart. There, at one mean-value k-point, away from Γ, VASP relaxed 135 defect structures with PBEsol, and then, with r²SCAN, the best at each charge that the defect held. A relaxation stops, often at its first step in the second functional, once it is predicted to gain under 4 meV more in the first or 8 meV in the second (16 after its first step), and that gain is counted. One that runs out of steps may have up to 50 meV left. The size correction (after Kumagai and Oba) uses a static permittivity of 7.3 to 8.2 by axis. Of the structures in PBEsol, 44 began from random distortions on the reported site, at charges of +2, +1, 0, −1 and −2. Where PBEsol left other forms near the best there, the lowest few were relaxed in r²SCAN too. Last, five in PBEsol began from the best structure of a nearby charge. That stage found no clearly lower state that is counted. Each of three sites of C had its own search through the charges. The numbers here are for the site C1, on which the defect costs least in r²SCAN, to within 0.05 eV, at a charge of 0.", "The levels on the other sites are only for information, and are from r²SCAN's energies in the first supercell, counted from HSE06's valence-band top. On C2 it costs 0.19 eV more in mid-gap, and has (+2/+1) at 1.92 eV; (+1/0) at 2.99 eV. On C3 it costs 0.37 eV more in mid-gap, and has (+2/+1) at 1.77 eV; (+1/−1) at 2.84 eV.", "Only the nearest neighbours are listed, so longer bonds may be left out.", "An element's sites are numbered in the order in which the structure lists them.", "Every value leaves out spin–orbit coupling, which in r²SCAN hardly changes the host's gap.", "The host was relaxed with its symmetry kept. On a coarser k-mesh that both codes took, VASP's gap with the supercell's PAW files differs from our DFT code's in HSE06 by −0.003 eV (−0.1%), and in DD-RSH-CAM by −0.001 eV (+0.0%).", "DD-RSH-CAM's share of exact exchange comes from the electronic permittivity in r²SCAN, and wasn't made self-consistent. Fitted to the screening in the random-phase approximation on r²SCAN's bands, its inverse range is 1.51 Å⁻¹.", "The search can still miss a lower structure. In 91 settled defects of a random sample, twelve further random starting structures at each charge that they held lowered the least energy at some Fermi level by over 0.1 eV in 11, in r²SCAN's first supercell. The median of those falls was 0.4 eV (17% of the gap), and the largest 1.9 eV. Counting unstable charges too, 27 of 424 states fell by over 0.1 eV. This record's values include no such further random structures.", "To scale any error here, 0.1 eV is 2.6% of this crystal's gap in HSE06. The tests and other runs of ours that the methods' notes cite mostly used earlier builds of the programs."], "on r²SCAN": ["Aligned by the mean electrostatic potential, HSE06's valence-band top lies 0.43 eV below r²SCAN's, and its conduction-band bottom 0.13 eV above r²SCAN's, whose gap is 3.24 eV with the supercell's settings. Unless it is said below, a deep level stays put while those edges move, so its depth changes by that edge's shift.", "With r²SCAN, VASP also relaxed the states that are stable or nearly so in a larger supercell, of 315 atoms whose images lie 13.3 Å apart, and corrected them likewise. That changed their energies by −0.13 eV at +2, −0.11 eV at +1, −0.15 eV at 0, −0.11 eV at −1 and −0.02 eV at −2. The results include those changes, while the structures and the relaxation that follows a capture are the first cell's. Any other charge takes the change of the nearest one that was repeated. Counting from the valence-band top, the first cell alone gave (+2/0) at 2.07 eV; (0/−2) at 3.20 eV. A still larger cell might move the formation energy by up to as much again, either way.", "The level (+2/0) takes more than one electron at once (negative U), and there the charge +1 lies 0.21 eV higher. The level (0/−2) takes more than one electron at once, but there the charge −1 lies 0.00 eV higher, so near that a negative U isn't shown.", "At a charge of +2, it has 6 B at 1.89 to 2.07 Å, where C had 6 B at 1.66 to 1.76 Å. At a charge of 0, it has 5 B at 1.86 to 2.13 Å, where C had 6 B at 1.66 to 1.76 Å (of which 2 B are now 2.34 to 2.42 Å away), and lies 0.6 Å off the site. At a charge of −2, it has 5 B at 1.91 to 2.31 Å, where C had 6 B at 1.66 to 1.76 Å (of which 2 B are now 2.41 to 2.58 Å away), and lies 0.8 Å off the site.", "At a charge of +1 the defect can capture an electron from the conduction-band bottom, which frees 1.95 eV. Its luminescence isn't settled, since in one parabola the forces would account for under half of the relaxation within the cell (as where a bond forms or breaks, or more rarely where one k-point sets the two states' unlike orientations apart in energy). The atoms then move, by 4.8 amu^½ Å in mass-weighted distance. Any error in HSE06's gap passes into these energies. This capture is at the level (+1/0), 1.85 eV above the valence-band top and 1.95 eV below the conduction-band bottom. That isn't among the levels above, since the state at a charge of +1 misses being stable by 0.21 eV where it comes nearest. In that state, with one unpaired electron and 39% of the atoms' spin on one Se and two B, it has 6 B at 1.87 to 2.20 Å, where C had 6 B at 1.66 to 1.76 Å.", "With the Fermi level at the valence-band top, the formation energy is 22.21 eV at a charge of −4. By these runs that charge is never stable, and in a larger cell the defect may not keep it.", "The supercell's shape and volume were held, and the strain around this Se reaches its images, so the formation energies may be too high or too low.", "The size correction reaches 1.5 eV in the first supercell, so the energy at a charge of −3 is less sure. HSE06 often makes so wide a gap too narrow, by a few tenths of an eV or, in the widest, by over 2 eV, so levels may lie further from one edge or both than is given, and one just inside the true gap may be missed. The edges' error also passes into the formation energies of charged states, and of those with a shallow or localised carrier.", "The chemical potentials rest on energies at 0 K in r²SCAN, by our DFT code, of the elements, the host and any competing phases, each relaxed within its symmetry and searched for lower magnetic states in small cells. Those phases were picked from lists of known and predicted crystals by earlier calculations and learned potentials' estimates, so one may have been missed. Unmeasured cells that seem to be only the host with a little of the guest weren't counted.", "The potentials depend on a compound of which our lists have no measured structure. If it isn't really so stable, the defect would usually cost less."], "on HSE06": ["Our DFT code then relaxed the perfect cell and seven of the defect's structures in HSE06, on the same lattice. The perfect cell's atoms hardly moved. The valence-band top and the gap of 3.81 eV are HSE06's by our DFT code for the crystal's own cell, whose atoms were relaxed likewise, but on a k-mesh and with its symmetry kept. That widened the gap by 0.01 eV.", "At each structure's end our DFT code searched for a lower electronic state, with the net spin free. The atoms were held in that search, so it can miss a state that is lower only once they have moved. For the states that count it found none more than 0.03 eV lower.", "With r²SCAN, VASP also relaxed the states that are stable or nearly so in a larger supercell, of 315 atoms whose images lie 13.3 Å apart, and corrected them likewise. That changed their energies by −0.13 eV at +2, −0.11 eV at +1, −0.15 eV at 0, −0.11 eV at −1 and −0.02 eV at −2. HSE06 wasn't run in that cell, and its energies at those charges are given the same changes. Any other charge takes the change of the nearest one that was repeated.", "As the Fermi level rises through the gap, the defect's charge goes from +2 to 0, then −2. (+2/0) lies 1.98 eV above the valence-band top and 1.82 eV below the conduction-band bottom. It takes more than one electron at once (negative U), and there the charge +1 lies 0.28 eV higher. (0/−2) lies 3.19 eV above the valence-band top and 0.62 eV below the conduction-band bottom. It takes more than one electron at once, but there the charge −1 lies 0.06 eV higher, so near that a negative U isn't shown.", "Counting from the valence-band top, the study from r²SCAN's energies, in HSE06's gap of 3.80 eV on r²SCAN's structure, has (+2/0) at 2.06 eV; (0/−2) at 3.27 eV.", "At a charge of +2, it has 6 B at 1.89 to 2.08 Å, where C had 6 B at 1.66 to 1.76 Å. At a charge of 0, it has 5 B at 1.87 to 2.14 Å, where C had 6 B at 1.66 to 1.76 Å (of which 2 B are now 2.36 to 2.43 Å away), and lies 0.6 Å off the site. At a charge of −2, it has 5 B at 1.91 to 2.32 Å, where C had 6 B at 1.66 to 1.76 Å (of which 2 B are now 2.43 to 2.58 Å away), and lies 0.8 Å off the site.", "The defect's own relaxation in HSE06 gained 0.01 eV at +2, 0.01 eV at +1, 0.01 eV at 0, 0.01 eV at −1, 0.02 eV at −2, 0.01 eV at −3 and 0.02 eV at −4.", "The following capture's numbers are only for information, and aren't settled, since one of its two states isn't counted as stable. At a charge of +1 the defect can capture an electron from the conduction-band bottom, which frees 2.11 eV. Its luminescence isn't settled, since in one parabola the forces would account for under half of the relaxation within the cell (as where a bond forms or breaks, or more rarely where one k-point sets the two states' unlike orientations apart in energy), so these numbers are only for information. The atoms then move, by 4.8 amu^½ Å in mass-weighted distance, and give 1.28 eV to phonons, so the emission peaks at 0.83 eV. Of that relaxation, 0.04 eV is the correction for the cell's size, mostly for the ions' polarisation beyond it. The motion and its forces are only those within the cell. By the forces that set off that motion, the phonons' mean energy is 33 meV, and so the Huang–Rhys factor is 39. That makes the band 0.48 eV wide at half its height in the cold, and 0.65 eV at 300 K. The two states' parabolas cross 0.13 eV up, which is the classical barrier to capture without light. Any error in HSE06's gap passes into these energies. This capture is at the level (+1/0), 1.70 eV above the valence-band top and 2.11 eV below the conduction-band bottom. That isn't among the levels above, since the state at a charge of +1 misses being stable by 0.28 eV where it comes nearest. In that state, with one unpaired electron and 34% of the atoms' spin on one Se and two B, it has 6 B at 1.86 to 2.19 Å, where C had 6 B at 1.66 to 1.76 Å.", "HSE06 often makes so wide a gap too narrow, by a few tenths of an eV or, in the widest, by over 2 eV, so levels may lie further from one edge or both than is given, and one just inside the true gap may be missed."], "on DD-RSH-CAM": ["Our DFT code then relaxed the perfect cell and seven of the defect's structures in DD-RSH-CAM, on the same lattice. The perfect cell's atoms hardly moved. The valence-band top and the gap of 4.02 eV are DD-RSH-CAM's by our DFT code for the crystal's own cell, whose atoms were relaxed likewise, but on a k-mesh and with its symmetry kept. That narrowed the gap by 0.01 eV. DD-RSH-CAM's share of exact exchange falls from 100% at short range to 15% at long range, which is the inverse of the crystal's electronic permittivity, and is half way between at 0.3 Å.", "At each structure's end our DFT code searched for a lower electronic state, with the net spin free. The atoms were held in that search, so it can miss a state that is lower only once they have moved. For the states that count it found none more than 0.03 eV lower.", "With r²SCAN, VASP also relaxed the states that are stable or nearly so in a larger supercell, of 315 atoms whose images lie 13.3 Å apart, and corrected them likewise. That changed their energies by −0.13 eV at +2, −0.11 eV at +1, −0.15 eV at 0, −0.11 eV at −1 and −0.02 eV at −2. DD-RSH-CAM wasn't run in that cell, and its energies at those charges are given the same changes. Any other charge takes the change of the nearest one that was repeated.", "As the Fermi level rises through the gap, the defect's charge goes from +2 to 0, then −2. (+2/0) lies 2.08 eV above the valence-band top and 1.93 eV below the conduction-band bottom. It takes more than one electron at once (negative U), and there the charge +1 lies 0.29 eV higher. (0/−2) lies 3.29 eV above the valence-band top and 0.72 eV below the conduction-band bottom. It takes more than one electron at once, but there the charge −1 lies 0.04 eV higher, so near that a negative U isn't shown.", "Counting from the valence-band top, the study from r²SCAN's energies, in HSE06's gap of 3.8 eV, has (+2/0) at 2.06 eV; (0/−2) at 3.27 eV. That puts (+2/0) 1.74 eV and (0/−2) 0.53 eV below HSE06's conduction-band bottom.", "At a charge of +2, it has 6 B at 1.89 to 2.08 Å, where C had 6 B at 1.66 to 1.76 Å. At a charge of 0, it has 5 B at 1.87 to 2.14 Å, where C had 6 B at 1.66 to 1.76 Å (of which 2 B are now 2.35 to 2.42 Å away), and lies 0.6 Å off the site. At a charge of −2, it has 5 B at 1.91 to 2.32 Å, where C had 6 B at 1.66 to 1.76 Å (of which 2 B are now 2.41 to 2.58 Å away), and lies 0.8 Å off the site.", "The defect's own relaxation in DD-RSH-CAM gained 0.01 eV at +2, 0.01 eV at +1, 0.01 eV at 0, 0.01 eV at −1, 0.01 eV at −2, 0.01 eV at −3 and 0.02 eV at −4.", "The following capture's numbers are only for information, and aren't settled, since one of its two states isn't counted as stable. At a charge of +1 the defect can capture an electron from the conduction-band bottom, which frees 2.22 eV. Its luminescence isn't settled, since in one parabola the forces would account for under half of the relaxation within the cell (as where a bond forms or breaks, or more rarely where one k-point sets the two states' unlike orientations apart in energy), so these numbers are only for information. The atoms then move, by 4.8 amu^½ Å in mass-weighted distance, and give 1.29 eV to phonons, so the emission peaks at 0.94 eV. Of that relaxation, 0.04 eV is the correction for the cell's size, mostly for the ions' polarisation beyond it. The motion and its forces are only those within the cell. By the forces that set off that motion, the phonons' mean energy is 33 meV, and so the Huang–Rhys factor is 39. That makes the band 0.48 eV wide at half its height in the cold, and 0.65 eV at 300 K. The two states' parabolas cross 0.17 eV up, which is the classical barrier to capture without light. Any error in DD-RSH-CAM's gap passes into these energies. This capture is at the level (+1/0), 1.79 eV above the valence-band top and 2.22 eV below the conduction-band bottom. That isn't among the levels above, since the state at a charge of +1 misses being stable by 0.29 eV where it comes nearest. In that state, with one unpaired electron and 33% of the atoms' spin on one Se and two B, it has 6 B at 1.86 to 2.19 Å, where C had 6 B at 1.66 to 1.76 Å."]}, "run_times": ["HSE06 single point, with a search for lower states, in our DFT code, 2 runs (120 atoms): 126 to 161 s each on 8 vCPUs (AMD EPYC).", "HSE06 relaxation, with a search for lower states, in our DFT code, 9 runs (120 atoms): 82 to 835 s each on 8 vCPUs (AMD EPYC, Intel Xeon).", "HSE06 band edges of the host in our DFT code (15 atoms): 17 s on 16 vCPUs (AMD EPYC).", "HSE06 relaxation of the host's own cell in our DFT code (15 atoms): 28 s on 8 vCPUs (AMD EPYC).", "HSE06 band edges of the host in our DFT code (15 atoms): 174 s on 8 vCPUs (Intel Xeon).", "DD-RSH-CAM single point, with a search for lower states, in our DFT code, 2 runs (120 atoms): 128 to 174 s each on 8 vCPUs (AMD EPYC).", "DD-RSH-CAM relaxation, with a search for lower states, in our DFT code, 9 runs (120 atoms): 95 to 1,278 s each on 8 vCPUs (AMD EPYC, Intel Xeon).", "DD-RSH-CAM band edges of the host in our DFT code (15 atoms): 22 s on 16 vCPUs (AMD EPYC).", "DD-RSH-CAM relaxation of the host's own cell in our DFT code (15 atoms): 44 s on 8 vCPUs (AMD EPYC).", "DD-RSH-CAM band edges of the host in our DFT code (15 atoms): 63 s on 8 vCPUs (AMD EPYC).", "HSE06 single point of a reference in our DFT code, 2 runs (3 to 4 atoms): 16 to 19 s each on 8 vCPUs (AMD EPYC).", "r²SCAN single point, with a search for lower states, in our DFT code, 4 runs (120 atoms): 43 to 54 s each on 8 vCPUs (AMD EPYC, Intel Xeon).", "r²SCAN single point of a reference in our DFT code, 2 runs (3 to 4 atoms): 3 to 5 s each on 8 vCPUs (AMD EPYC).", "G₀W₀ of the host in our DFT code (15 atoms): 16 s on 16 vCPUs (AMD EPYC).", "G₀W₀ of a doped supercell in our DFT code, 3 runs (120 atoms): 60 to 86 s each on 16 vCPUs (Intel Xeon)."]}